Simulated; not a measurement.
{"formula": "NaCu4Sb2", "space_group": "R-3m", "property": "electron–phonon coupling and superconductivity", "method": {"name": "An attempt at harmonic phonons and their coupling to the electrons by linear response in PBEsol, with spin–orbit coupling", "program": "dft", "known_error": "In our tests on 11 heavy superconductors it gave 0.4 to 3.4 times the measured transition temperatures, and typically 0.8 times."}, "notes": ["The second relaxation has no spin–orbit coupling.", "It's in PBEsol since we don't run r²SCAN's linear response with spin–orbit coupling."], "structure": {"cell": {"a": 4.239, "c": 25.432}, "sites": [["Na", "3a", 0, 0, 0], ["Cu", "6c", 0, 0, 0.1431], ["Cu", "6c", 0, 0, 0.4505], ["Sb", "6c", 0, 0, 0.2481]], "relaxed_in": "r²SCAN", "starting_structure": "a calculated one from the Materials Project"}, "values": {"electron_phonon_coupling_lambda": null, "superconducting_temperature_K": null}, "ground_state": {"method": "r²SCAN", "program": "dft", "energy_above_hull_meV_per_atom": 10, "magnetic_order": "none"}, "notes_on_the_results": {"notes": ["No value is given. In PBEsol it has an imaginary harmonic phonon, of 5.6i meV at q = (0.25, 0.25, 0) in the reciprocal axes of the cell that is given. The crystal may distort, or be held by its atoms' own motion, or the functional may be wrong. In that phonon, Cu has 88% of the atoms' mean square displacement. That displacement is 78% along c and 22% in the plane of a and b. Of the mean square motion between Cu and its nearest neighbours (Cu and Sb), 1% is along the bonds and the rest across them. For the linear response, the crystal was first relaxed again in PBEsol, where its volume is 1.9% smaller."]}, "run_times": {"this_property": ["PBEsol single point, 2 runs (7 atoms): 6 s (81 k-points) and 16 s (722 k-points) on 4 vCPUs (Intel Xeon).", "PBEsol relaxation (7 atoms, 338 k-points, 5 steps): 17 s on 4 vCPUs (Intel Xeon).", "PBEsol+SOC DFPT electron–phonon coupling with its ground state, Boltzmann resistivity and Eliashberg equations, stopped early after an imaginary phonon (7 atoms, 432 k-points, 16-point q-mesh): 7.1 min on 60 vCPUs (Intel Xeon).", "Together these used 7.1 vCPU-hours."]}}